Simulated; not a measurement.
{"material": "amorphous SiO₂/largely crystalline HfO₂ with an oxide layer of 75% Al and 25% Te", "family": "dipole layers between amorphous silica and largely crystalline hafnia", "design": {"dopant": "Al", "codopant": "Te", "share": 25}, "added_cations_1e14_per_cm2": {"Al": 5.44, "Te": 1.81}, "method": "Learned potentials made this structure. NEP89 quenched the two films, and PET-MAD relaxed them, and then, with every mass set to 25 u, melted the middle of the stack at 5000 K, held it at 3200 K for 4.5 ps, cooled it to 1400 K in 9 ps and then to 100 K, and relaxed it. r²SCAN at 500 eV (PAW, Γ point, dipole correction) then relaxed it for up to 12 steps, towards 0.12 eV/Å. Atoms tagged 0 stayed where the potentials put them, and those tagged 2 moved as one body. The undoped stacks' and crystalline oxides' values were calculated beforehand in the DFT code, with the same PAW files. A threshold shift is the vacuum step of a blank, which is the same stack with a layer of HfO₂, less this stack's.", "check_against_measurements": "This method missed its check: for six elements, differences between mean shifts were 0.32 V off, where 0.25 was allowed and predicting no change gives 0.44. That supports a large change's direction, and not its size. The other quantities are unchecked. Measured with Al alone, in other stacks: +40 mV for each 10¹⁴/cm² (Suarez-Segovia et al., IEEE Electron Device Letters), and +0.12 V for 0.56 nm of its oxide (Zheng et al., IEEE Transactions on Electron Devices, 2022). No measured shift was compared for Te.", "limits": "There is no silicon channel, gate metal or fixed charge, and the layer was put at the interface by hand. The potentials have no explicit long-range electrostatics. PET-MAD's energies favour large dipoles more than r²SCAN's do, so it probably exaggerates differences between layers. The slab's free faces can set its gap. The melt's height is fixed by an assumed volume for each oxide, which the added thickness mostly repeats.", "note": "This is one small glass. Its step scatters from glass to glass by 0.6 to 1.2 V, depending on the layer, so only the mean of many is a prediction. A state's shares are as the DFT code divides it among the atoms, and another division would give other shares.", "zero_of_the_shifts": "The blank only adds HfO₂ to HfO₂, which should shift nothing, yet its vacuum step lies 0.26 ± 0.05 V from that of the stack with no layer, for an unknown cause. So the zero of these shifts is unsure by about that much, and those from the blank were mostly more negative than the measured ones. This layer's mean shift is negative from the blank and positive from the stack with no layer, so the calculation doesn't show which way it moves a threshold.", "threshold_shift_of_all_cells_V": {"mean": -0.056, "standard_error": 0.079, "cells": 127, "mean_from_the_stack_with_no_layer": 0.21}, "r2SCAN": {"vacuum_step_hafnia_less_silica_eV": -1.739, "slab_gap_eV": 4.196, "highest_filled_state_shares": {"O": 0.94, "Si": 0.0, "Hf": 0.05, "Al": 0.0, "Te": 0.0}, "lowest_empty_state_shares": {"O": 0.44, "Si": 0.0, "Hf": 0.1, "Al": 0.02, "Te": 0.44}, "threshold_shift_V": 0.311, "largest_force_left_eV_per_angstrom": 0.049, "dopants": {"Al": {"effective_coordination_number": 4.3, "oxygen_bond_angstrom": 1.819, "share_of_its_oxygens_on_Si": 0.09, "share_of_its_oxygens_on_Hf": 0.83}, "Te": {"effective_coordination_number": 2.99, "oxygen_bond_angstrom": 1.881, "share_of_its_oxygens_on_Si": 0.0, "share_of_its_oxygens_on_Hf": 0.67}}, "Si_O_Si_bridges": 45, "oxygens_on_one_Si": 6, "O_O_bonds": 0}, "structure_from_the_learned_potentials": {"cell_angstrom": [10.5, 10.5, 29.0], "elements": "O Si Si Si O O O Si O O O Si Si O Si O Si Si Si O Si O O Si O O O Si Si O O O O O Si O O Si O O Si O O O O Si O O Si O O O O Si O Si O O O Si Si O O Si O O O O O O O O O O O O O O O Hf O O O Hf O O O Hf O O Hf O Hf O O O O Hf O O O Hf O O Hf O O Hf Hf Hf O O O Hf O Hf O O O O O Hf Hf Hf Hf O O O Hf Hf O O Hf O O O Hf Hf Hf O Hf O O O Al O Al Al O O O Al O O O O O O Al O Al O O Te Te", "tags": "001111000001101110010001101001100011101001111100110101001111100011011110122121111112121212212111211222211221211221212212121221111222122211212221111111111111111111111", "positions_angstrom": [[3.377, 3.662, 5.913], [4.443, 4.417, 6.897], [7.247, 6.694, 9.049], [5.242, 1.788, 11.028], [8.157, 7.142, 12.177], [1.909, 7.218, 11.914], [4.053, 10.207, 8.361], [3.452, 9.07, 7.359], [10.32, 10.194, 5.726], [0.429, 7.787, 7.01], [9.6, 4.135, 7.224], [5.313, 5.963, 13.881], [2.811, 0.211, 9.715], [0.727, 4.237, 5.269], [5.507, 1.627, 14.206], [2.388, 2.074, 12.729], [1.186, 8.361, 11.055], [1.226, 7.245, 8.358], [0.24, 4.218, 8.343], [2.503, 4.77, 12.684], [5.361, 7.169, 6.841], [0.87, 9.965, 8.181], [9.397, 2.346, 5.236], [8.67, 8.359, 11.228], [1.326, 1.084, 9.692], [4.699, 8.564, 6.454], [8.815, 1.942, 11.409], [9.644, 3.925, 5.637], [10.428, 0.563, 8.856], [1.074, 5.273, 16.439], [9.071, 0.184, 9.581], [4.219, 6.012, 6.774], [7.773, 5.666, 7.869], [6.551, 6.678, 5.849], [1.929, 3.408, 12.0], [5.072, 3.365, 10.714], [10.051, 3.653, 9.688], [0.819, 9.331, 6.681], [6.574, 1.168, 10.316], [2.749, 7.837, 8.196], [1.814, 3.294, 6.116], [8.296, 7.814, 9.689], [2.327, 9.457, 10.669], [4.566, 4.857, 14.794], [6.4, 5.254, 12.902], [3.094, 6.12, 12.005], [6.019, 4.172, 6.504], [0.948, 5.666, 8.454], [8.043, 0.668, 10.765], [3.911, 1.05, 10.515], [9.992, 1.498, 7.603], [10.223, 8.76, 11.696], [1.41, 1.772, 5.705], [3.85, 4.166, 9.995], [2.364, 9.515, 6.23], [7.235, 5.285, 6.359], [4.248, 6.743, 12.929], [2.442, 3.486, 10.452], [0.582, 7.759, 9.702], [9.542, 3.388, 11.213], [7.462, 5.701, 11.801], [4.112, 3.984, 8.421], [5.928, 7.349, 8.369], [10.37, 1.303, 6.022], [6.781, 5.831, 10.333], [0.326, 3.445, 12.156], [1.483, 3.366, 7.714], [7.884, 9.762, 11.57], [3.492, 6.101, 18.414], [8.572, 4.553, 11.696], [3.722, 5.702, 10.54], [8.346, 4.826, 5.243], [3.292, 0.572, 17.509], [3.399, 5.339, 21.947], [10.398, 0.088, 21.944], [10.486, 1.786, 17.868], [6.898, 7.867, 21.757], [6.814, 7.326, 18.412], [1.778, 6.856, 20.141], [7.13, 7.404, 16.404], [4.668, 1.435, 19.958], [1.912, 4.072, 19.962], [4.701, 9.088, 19.834], [10.399, 3.865, 23.333], [0.294, 7.096, 18.072], [8.647, 2.572, 23.704], [5.231, 6.599, 20.205], [1.649, 1.202, 22.226], [3.409, 6.928, 15.946], [5.148, 7.824, 23.712], [3.399, 3.864, 23.329], [1.442, 10.369, 14.435], [5.15, 1.201, 22.227], [6.102, 0.24, 14.747], [7.3, 3.445, 18.662], [3.973, 1.62, 14.91], [3.397, 2.613, 21.743], [0.282, 3.375, 16.562], [1.985, 1.624, 20.006], [1.652, 5.012, 23.763], [3.399, 0.086, 21.941], [8.649, 6.457, 22.244], [1.648, 2.571, 23.697], [6.82, 0.072, 18.794], [3.176, 10.446, 19.373], [8.649, 10.268, 23.76], [10.4, 5.341, 21.951], [6.723, 8.746, 19.771], [10.398, 9.121, 23.339], [8.961, 0.345, 18.23], [8.811, 6.556, 16.088], [5.149, 2.57, 23.699], [10.391, 2.617, 21.746], [7.281, 3.327, 16.493], [5.149, 5.011, 23.762], [0.136, 8.241, 19.713], [10.39, 7.868, 21.758], [8.646, 7.825, 23.719], [4.973, 3.905, 19.615], [6.897, 2.615, 21.744], [5.405, 2.107, 17.25], [8.648, 1.205, 22.229], [6.724, 5.392, 19.361], [5.151, 6.453, 22.24], [6.9, 3.864, 23.332], [8.838, 9.125, 19.482], [6.213, 5.216, 17.13], [10.396, 4.228, 18.449], [6.298, 0.117, 16.703], [3.399, 9.12, 23.336], [6.901, 5.34, 21.949], [1.65, 10.267, 23.757], [0.203, 2.661, 19.661], [5.148, 10.267, 23.758], [1.646, 7.825, 23.711], [8.651, 5.013, 23.764], [4.203, 5.216, 16.709], [1.569, 5.487, 18.578], [6.899, 9.119, 23.338], [10.433, 9.9, 16.983], [1.649, 6.454, 22.241], [6.9, 0.087, 21.944], [3.396, 7.865, 21.755], [8.381, 6.187, 20.156], [3.482, 2.088, 16.636], [1.378, 9.67, 19.891], [3.407, 3.091, 20.035], [5.839, 2.442, 19.015], [5.198, 8.869, 16.777], [9.067, 3.646, 15.756], [7.808, 9.286, 16.601], [2.266, 1.415, 14.28], [1.742, 2.306, 15.685], [9.082, 1.385, 19.996], [5.398, 1.606, 12.615], [6.384, 2.838, 14.798], [6.09, 7.037, 14.791], [3.125, 3.648, 17.416], [10.497, 6.687, 16.362], [7.939, 1.41, 16.824], [3.668, 7.449, 19.684], [0.658, 7.914, 15.268], [2.905, 8.561, 18.256], [10.345, 9.605, 15.131], [3.324, 8.722, 16.403]]}, "structure_after_r2SCAN": {"cell_angstrom": [10.5, 10.5, 29.0], "elements": "O Si Si Si O O O Si O O O Si Si O Si O Si Si Si O Si O O Si O O O Si Si O O O O O Si O O Si O O Si O O O O Si O O Si O O O O Si O Si O O O Si Si O O Si O O O O O O O O O O O O O O O Hf O O O Hf O O O Hf O O Hf O Hf O O O O Hf O O O Hf O O Hf O O Hf Hf Hf O O O Hf O Hf O O O O O Hf Hf Hf Hf O O O Hf Hf O O Hf O O O Hf Hf Hf O Hf O O O Al O Al Al O O O Al O O O O O O Al O Al O O Te Te", "tags": "001111000001101110010001101001100011101001111100110101001111100011011110122121111112121212212111211222211221211221212212121221111222122211212221111111111111111111111", "positions_angstrom": [[3.377, 3.662, 5.913], [4.443, 4.417, 6.897], [7.259, 6.701, 9.045], [5.297, 1.769, 11.077], [8.203, 7.116, 12.175], [2.03, 7.268, 11.938], [4.053, 10.207, 8.361], [3.452, 9.07, 7.359], [10.32, 10.194, 5.726], [0.429, 7.787, 7.01], [9.6, 4.135, 7.224], [5.448, 5.864, 13.894], [2.849, 0.224, 9.727], [0.727, 4.237, 5.269], [5.808, 1.638, 14.255], [2.558, 2.159, 12.897], [1.238, 8.357, 11.064], [1.226, 7.245, 8.358], [0.24, 4.218, 8.343], [2.498, 4.82, 12.725], [5.361, 7.169, 6.841], [0.87, 9.965, 8.181], [9.397, 2.346, 5.236], [8.712, 8.346, 11.239], [1.36, 1.088, 9.675], [4.699, 8.564, 6.454], [8.848, 1.928, 11.443], [9.644, 3.925, 5.637], [10.428, 0.563, 8.856], [1.516, 5.262, 16.614], [9.092, 0.179, 9.604], [4.219, 6.012, 6.774], [7.773, 5.666, 7.869], [6.551, 6.678, 5.849], [2.014, 3.406, 12.075], [5.134, 3.336, 10.71], [10.09, 3.614, 9.691], [0.819, 9.331, 6.681], [6.612, 1.14, 10.346], [2.749, 7.837, 8.196], [1.814, 3.294, 6.116], [8.304, 7.825, 9.694], [2.35, 9.467, 10.66], [4.725, 4.753, 14.823], [6.477, 5.175, 12.852], [3.176, 6.13, 12.052], [6.019, 4.172, 6.504], [0.948, 5.666, 8.454], [8.08, 0.652, 10.798], [3.96, 1.01, 10.587], [9.992, 1.498, 7.603], [10.269, 8.736, 11.706], [1.41, 1.772, 5.705], [3.906, 4.149, 10.016], [2.364, 9.515, 6.23], [7.235, 5.285, 6.359], [4.35, 6.686, 13.011], [2.522, 3.457, 10.525], [0.621, 7.731, 9.73], [9.619, 3.35, 11.225], [7.546, 5.666, 11.775], [4.112, 3.984, 8.421], [5.928, 7.349, 8.369], [10.37, 1.303, 6.022], [6.846, 5.801, 10.32], [0.408, 3.337, 12.162], [1.483, 3.366, 7.714], [7.933, 9.746, 11.604], [4.018, 6.092, 18.528], [8.696, 4.558, 11.699], [3.795, 5.68, 10.592], [8.346, 4.826, 5.243], [3.675, 0.594, 17.692], [3.92, 5.351, 22.121], [10.919, 0.1, 22.118], [10.928, 1.804, 18.067], [7.418, 7.878, 21.931], [7.248, 7.231, 18.383], [2.292, 6.845, 20.296], [7.528, 7.22, 16.367], [5.172, 1.438, 20.079], [2.443, 4.054, 20.088], [5.224, 9.042, 19.937], [10.92, 3.877, 23.507], [0.757, 7.077, 18.233], [9.168, 2.583, 23.878], [5.784, 6.61, 20.34], [2.169, 1.214, 22.401], [3.732, 6.946, 16.07], [5.668, 7.836, 23.886], [3.92, 3.876, 23.504], [1.773, 10.421, 14.669], [5.671, 1.213, 22.401], [6.446, 0.256, 14.765], [7.754, 3.391, 18.727], [4.31, 1.615, 15.018], [3.918, 2.624, 21.917], [0.682, 3.383, 16.753], [2.5, 1.614, 20.202], [2.173, 5.023, 23.938], [3.919, 0.098, 22.115], [9.169, 6.469, 22.418], [2.168, 2.583, 23.871], [7.338, -0.173, 18.775], [3.674, 10.418, 19.524], [9.17, 10.28, 23.935], [10.92, 5.353, 22.125], [7.261, 8.55, 19.867], [10.918, 9.133, 23.513], [9.392, 0.376, 18.479], [9.244, 6.396, 16.212], [5.669, 2.582, 23.873], [10.912, 2.628, 21.92], [7.68, 3.219, 16.543], [5.67, 5.022, 23.936], [0.652, 8.238, 19.87], [10.91, 7.88, 21.932], [9.166, 7.837, 23.893], [5.46, 3.908, 19.743], [7.418, 2.626, 21.918], [5.865, 2.013, 17.336], [9.169, 1.216, 22.403], [7.18, 5.353, 19.408], [5.671, 6.465, 22.414], [7.421, 3.875, 23.506], [9.339, 9.102, 19.667], [6.624, 5.098, 17.138], [10.886, 4.243, 18.661], [6.826, -0.032, 16.68], [3.919, 9.131, 23.51], [7.421, 5.351, 22.123], [2.17, 10.278, 23.932], [0.722, 2.663, 19.843], [5.668, 10.278, 23.932], [2.166, 7.837, 23.885], [9.171, 5.024, 23.939], [4.612, 5.221, 16.741], [2.078, 5.49, 18.726], [7.419, 9.131, 23.512], [10.748, 9.871, 17.2], [2.169, 6.466, 22.415], [7.42, 0.098, 22.118], [3.917, 7.876, 21.929], [8.752, 6.29, 20.271], [3.92, 2.067, 16.766], [1.862, 9.68, 20.054], [3.915, 3.061, 20.207], [6.261, 2.453, 19.068], [5.583, 8.822, 16.821], [9.491, 3.56, 15.891], [8.197, 9.082, 16.319], [2.584, 1.465, 14.441], [2.136, 2.33, 15.886], [9.551, 1.411, 20.204], [5.546, 1.644, 12.67], [6.736, 2.821, 14.846], [6.314, 6.83, 14.858], [3.653, 3.647, 17.522], [10.916, 6.667, 16.528], [8.406, 1.298, 16.912], [4.204, 7.435, 19.776], [0.983, 7.955, 15.456], [3.368, 8.551, 18.402], [10.675, 9.64, 15.337], [3.714, 8.729, 16.535]]}, "run_times": ["melt and quench of 2 cells with the learned potential PET-MAD, 64 runs (165 atoms): 1,908 to 4,987 s each on 4 vCPUs (AMD EPYC, Intel Xeon).", "r²SCAN relaxation, 128 runs (165 atoms): 108 to 736 s each on 16 vCPUs (AMD EPYC, Intel Xeon).", "HSE06 single point, 4 runs (165 atoms): 373 to 729 s each on 16 vCPUs (AMD EPYC, Intel Xeon)."]}